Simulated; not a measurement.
{"material": "amorphous Si₄₄La₂₄Ti₁₇Te₁₅ oxide", "family": "optical oxide films and glasses", "design": {"base": "Si", "second": "La", "second_percent": 24, "third": "Ti", "third_percent": 17, "fourth": "Te", "fourth_percent": 15}, "nominal_atomic_percent": {"La": 8.33, "O": 65.28, "Si": 15.28, "Te": 5.21, "Ti": 5.9}, "method": "One cell of this glass, which learned potentials quenched from the melt and DFT then relaxed. One cell's values scatter about the glass's. Springs kept the hot anions from pairing. So fast a quench leaves more disorder than a real glass has, and the composition may really crystallise or unmix. VASP then calculated the cells in r²SCAN+rVV10 at one k-point, without spin. A cell counts as relaxed if no force is over 0.15 eV/Å. A learned potential proposes how the ions follow a strain or a field, and directions in which it slides are pinned. That can leave one cell's modulus a fifth too high. The moduli are Voigt's averages, an upper bound. Neighbours are counted within 1.32 times the cation's usual distance to its three nearest anions, and their means are over the cations. The mean bond length averages each kind of bond's median. The formation energy is from the elements' crystals and molecules, whose runs had their own cutoff and k-meshes, with no correction. The electrons' responses are plain r²SCAN's. The spectrum is of independent electrons on a finer mesh, with the empty bands raised by HSE06's shift. Tauc's line is fitted where α is 30,000 to 200,000 per cm, and no gap is given where it ends well below the cells' lowest transitions. The index is at 633 nm, from ε∞ in a finite field, with that spectrum's dispersion.", "check_against_measurements": {"summary": "Against measurements on dense films and bulk glasses of oxides and oxynitrides, this method's mean error, and its root-mean-square error in a change, were: density 1% low and 5% (45 cases); Young's modulus 18% low and 21% (29 cases); index 1% high and 3% (34 cases); dielectric constant κ 3% low and 37% (76 cases); Tauc gap 13% low and 23% (31 cases, and 1 with no value). Over amorphous materials of all sorts, they were 1% high and 2% for 50 bond lengths, and 1% high and 13% for 53 coordination numbers. No formation energy or thermal conductivity was compared.", "properties": {"density": {"bar": "met", "least_change_taken_as_resolved": "12%"}, "Young's modulus": {"bar": "missed, with an error in a change of 21% (23% among films), against a bar of 11% and 64% for predicting no change", "least_change_taken_as_resolved": "26%"}, "refractive index": {"bar": "missed, with an error in a change of 4.1% among films, against a bar of 3.5% and 19% for predicting no change", "least_change_taken_as_resolved": "7%"}, "dielectric constant κ": {"bar": "missed, with an error in a change of 37% (45% among films), against a bar of 15% and 90% for predicting no change", "least_change_taken_as_resolved": "57%"}, "Tauc gap": {"bar": "missed, with an error in a change of 23%, against a bar of 9% and 39% for predicting no change", "least_change_taken_as_resolved": "26%"}, "mean bond length": {"bar": "missed, with an error in a change of 2.7% among films, against a bar of 2% and 22% for predicting no change", "least_change_taken_as_resolved": "4%"}, "mean coordination number": {"bar": "missed, with an error in a change of 13% (15% among films), against a bar of 10% and 69% for predicting no change", "least_change_taken_as_resolved": "17%"}}}, "atoms_in_the_cell": {"La": 8, "O": 64, "Si": 15, "Te": 5, "Ti": 6}, "density_g_per_cm3": 4.153, "youngs_modulus_gpa": 57.816, "mean_coordination": 4.882, "mean_bond_length_angstrom": 2.025, "formation_energy_ev_per_atom": -2.946, "static_dielectric_constant": 12.037, "refractive_index": 1.862, "tauc_gap_ev": 4.708, "bulk_modulus_gpa": 58.217, "shear_modulus_gpa": 21.662, "electronic_dielectric_constant": 3.36, "hse06_gap_between_levels_at_gamma_ev": 4.045, "failures": [], "structure_from_the_learned_potential": {"cubic_cell_side_angstrom": 11.132, "positions_angstrom": {"La": [[10.153, 8.307, 5.296], [10.647, 5.247, 0.576], [6.004, 1.999, 9.146], [3.088, 9.302, 6.723], [10.665, 4.177, 4.741], [3.609, 4.814, 6.542], [10.556, 1.104, 7.213], [7.983, 9.799, 9.7]], "O": [[6.856, 0.123, 5.314], [8.392, 3.066, 9.408], [8.816, 1.409, 2.846], [2.272, 0.63, 3.712], [2.121, 2.858, 2.614], [5.339, 1.716, 1.878], [1.769, 4.997, 7.993], [5.012, 0.206, 10.854], [5.999, 8.373, 10.85], [0.364, 1.965, 4.988], [7.415, 3.727, 1.747], [7.907, 4.442, 5.544], [9.757, 2.271, 0.425], [2.574, 0.823, 0.93], [9.254, 6.317, 4.629], [2.731, 0.276, 9.129], [0.89, 10.094, 10.788], [2.854, 2.384, 5.856], [5.07, 7.681, 2.332], [5.705, 9.294, 6.336], [10.078, 6.478, 7.483], [10.42, 3.486, 2.546], [1.269, 5.389, 2.622], [0.834, 8.383, 6.973], [1.266, 2.364, 8.262], [7.469, 8.384, 1.86], [6.94, 10.993, 1.846], [8.745, 2.011, 5.61], [0.232, 1.01, 2.096], [9.727, 0.723, 9.307], [9.147, 9.98, 0.705], [3.902, 2.879, 8.259], [8.843, 5.96, 10.093], [10.743, 4.354, 9.362], [3.336, 9.375, 4.486], [6.667, 2.59, 4.176], [9.03, 5.865, 1.97], [4.121, 6.498, 10.904], [4.551, 0.348, 7.026], [4.649, 4.846, 4.472], [9.608, 10.611, 5.771], [1.52, 5.496, 5.176], [0.015, 7.558, 0.374], [7.575, 0.991, 10.645], [3.166, 6.894, 3.55], [10.607, 3.644, 7.036], [1.719, 0.239, 6.386], [6.956, 11.033, 7.991], [0.629, 7.673, 3.87], [3.776, 4.747, 1.868], [1.625, 4.195, 0.38], [8.807, 9.918, 3.442], [9.787, 8.992, 8.478], [3.698, 8.588, 8.95], [6.867, 5.721, 3.465], [4.443, 7.129, 6.457], [7.044, 7.04, 5.775], [6.431, 2.753, 6.918], [4.472, 10.249, 2.045], [2.159, 8.883, 1.705], [4.675, 5.645, 8.625], [6.48, 6.063, 1.037], [6.426, 7.735, 8.268], [5.419, 3.766, 10.563]], "Si": [[1.833, 1.301, 2.292], [10.102, 2.031, 1.999], [5.906, 7.72, 6.729], [0.662, 3.881, 8.151], [5.388, 0.196, 1.304], [8.145, 9.845, 1.957], [6.204, 7.673, 1.159], [1.832, 1.324, 5.131], [7.574, 5.326, 1.98], [8.938, 1.747, 10.257], [7.732, 5.903, 4.863], [6.031, 10.862, 6.684], [2.227, 4.265, 1.837], [7.341, 2.893, 5.649], [1.639, 6.43, 3.868]], "Te": [[11.124, 7.681, 8.532], [2.927, 10.498, 10.768], [0.276, 9.17, 1.236], [8.971, 4.887, 8.602], [3.88, 4.72, 10.156]], "Ti": [[4.683, 5.786, 3.062], [4.908, 7.448, 9.472], [8.531, 0.291, 4.646], [6.987, 2.154, 2.485], [3.58, 8.847, 2.873], [2.962, 1.549, 7.649]]}}, "structure_relaxed_by_dft": {"cubic_cell_side_angstrom": 11.165, "positions_angstrom": {"La": [[10.193, 8.377, 5.316], [10.697, 5.267, 0.588], [6.054, 2.025, 9.133], [3.087, 9.327, 6.753], [10.663, 4.212, 4.738], [3.613, 4.801, 6.577], [10.571, 1.154, 7.221], [8.009, 9.839, 9.71]], "O": [[6.856, 0.125, 5.323], [8.458, 3.043, 9.386], [8.833, 1.438, 2.852], [2.27, 0.643, 3.723], [2.138, 2.862, 2.596], [5.333, 1.724, 1.873], [1.783, 5.02, 8.032], [5.004, 0.217, 10.875], [6.016, 8.415, 10.872], [0.371, 2.006, 5.005], [7.415, 3.75, 1.752], [7.934, 4.464, 5.476], [9.763, 2.26, 0.424], [2.571, 0.799, 0.931], [9.24, 6.42, 4.678], [2.716, 0.243, 9.152], [0.917, 10.085, 10.84], [2.87, 2.375, 5.891], [5.052, 7.653, 2.285], [5.702, 9.312, 6.364], [10.129, 6.475, 7.546], [10.481, 3.492, 2.538], [1.289, 5.409, 2.659], [0.836, 8.401, 7.026], [1.273, 2.378, 8.274], [7.429, 8.453, 1.908], [6.958, 11.069, 1.841], [8.756, 2.039, 5.609], [0.228, 1.012, 2.101], [9.765, 0.703, 9.322], [9.142, 9.99, 0.701], [3.914, 2.855, 8.314], [8.887, 5.925, 10.148], [10.783, 4.354, 9.393], [3.404, 9.409, 4.503], [6.672, 2.571, 4.169], [9.088, 5.835, 2.03], [4.163, 6.478, 10.942], [4.553, 0.344, 7.04], [4.746, 4.892, 4.558], [9.619, 10.675, 5.783], [1.547, 5.464, 5.204], [0.045, 7.574, 0.416], [7.591, 0.984, 10.642], [3.194, 6.909, 3.611], [10.647, 3.68, 7.052], [1.699, 0.24, 6.394], [6.968, 11.068, 7.993], [0.658, 7.684, 3.952], [3.802, 4.764, 1.944], [1.644, 4.253, 0.395], [8.814, 9.985, 3.448], [9.82, 8.971, 8.524], [3.722, 8.605, 8.985], [6.882, 5.776, 3.43], [4.381, 7.165, 6.502], [6.96, 7.021, 5.769], [6.449, 2.808, 6.911], [4.5, 10.256, 2.027], [2.148, 8.896, 1.771], [4.683, 5.643, 8.649], [6.597, 6.124, 0.963], [6.416, 7.726, 8.278], [5.517, 3.809, 10.552]], "Si": [[1.833, 1.304, 2.291], [10.128, 2.036, 2.0], [5.865, 7.729, 6.746], [0.673, 3.903, 8.178], [5.391, 0.199, 1.296], [8.147, 9.896, 1.963], [6.22, 7.702, 1.147], [1.831, 1.335, 5.145], [7.608, 5.353, 1.96], [8.974, 1.732, 10.272], [7.724, 5.948, 4.849], [6.029, 10.883, 6.691], [2.246, 4.291, 1.858], [7.354, 2.926, 5.628], [1.665, 6.434, 3.917]], "Te": [[0.004, 7.688, 8.572], [2.947, 10.528, 10.793], [0.297, 9.189, 1.256], [9.022, 4.891, 8.634], [3.945, 4.711, 10.183]], "Ti": [[4.7, 5.809, 3.127], [4.923, 7.456, 9.507], [8.533, 0.315, 4.657], [6.988, 2.164, 2.47], [3.61, 8.863, 2.891], [2.963, 1.537, 7.683]]}}, "run_times": ["melt and quench on the learned potential PET-MAD-S 1.6 (with VASP's single points, to correct its pressure), 6 runs (98 atoms): 8,978 to 9,995 s each on 4 vCPUs (AMD EPYC).", "r²SCAN+rVV10 relaxation in VASP, 6 runs (98 atoms): 744 to 1,691 s each on 16 vCPUs (AMD EPYC).", "r²SCAN response to a field in VASP, 4 runs (98 atoms): 2,361 to 3,406 s each on 16 vCPUs (AMD EPYC).", "r²SCAN+rVV10 force constants in VASP, 4 runs (98 atoms): 633 to 2,022 s each on 16 vCPUs (AMD EPYC, Intel Xeon).", "r²SCAN+rVV10 elastic constants in VASP, 6 runs (98 atoms): 892 to 2,803 s each on 16 vCPUs (AMD EPYC, Intel Xeon).", "HSE06 levels in VASP, 4 runs (98 atoms): 284 to 369 s each on 16 vCPUs (AMD EPYC).", "r²SCAN optical spectrum in VASP, 4 runs (98 atoms): 971 to 1,442 s each on 16 vCPUs (AMD EPYC).", "r²SCAN response to a field in VASP (again, by damped steps, as the Born charges had missed their sum rule), 2 runs (98 atoms): 1,298 to 2,400 s each on 16 vCPUs (AMD EPYC, Intel Xeon)."]}